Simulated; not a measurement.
{"material": "amorphous Zr₅₁Bi₃₀Ti₁₉ oxide", "nominal_atomic_percent": {"Bi": 10.53, "O": 64.91, "Ti": 6.67, "Zr": 17.89}, "how_its_cells_were_made": "The learned potential PET-MAD-S 1.6 cooled 6 melts of about 101 atoms (starting temperature 3600 to 4300 K) at 79 to 94 K/ps, with its pressure corrected to DFT's, to 45% of their starting temperature, and then to 300 K in a few ps. VASP, in r²SCAN+rVV10 without spin, then relaxed each glass's atoms and volume at 0 K. Springs kept the hot anions from pairing. So fast a quench leaves more disorder than a real glass has, and the composition may really crystallise or unmix.", "cells": 6, "density": {"method": "The volume that VASP's r²SCAN+rVV10 gave after the learned potential's quench.", "known_error": "It was 4% from the measured density (root mean square) in 45 oxide glasses and dense films.", "g_per_cm3": 6.29}, "thermal_conductivity": {"method": "Calculated by the harmonic theory of Allen and Feldman, in r²SCAN+rVV10 without spin, by our plane-wave PAW DFT code. That relaxed each cell's atoms again at its volume, to 0.003 eV/Å, and found its force constants by perturbation theory, at 500 eV and Γ. They were interpolated to 4×4×4 wavevectors, with the long-ranged forces of the Born charges. A mode's diffusivity sums its couplings to the others by the heat flux, and we gave that sum's delta function a Gaussian's standard deviation of 1 to 1.1 meV, which is four spacings of the lower half of the modes. The modes have Bose–Einstein statistics, and the structure is frozen at every temperature. Anharmonicity, the long free paths of sound waves, any electrons' heat and a film's interfaces are left out.", "known_error": "It usually reads low, and it failed its check on films. For about 55 bulk oxide glasses at room temperature, it gave a median 0.8 of the measured value, and 0.65 to 1.1 for eight in ten. About a quarter of those were measured as diffusivities, which we multiplied by our own heat capacities. For 19 oxide and nitride films the median was 0.8 too, but that range was 0.5 to 1.6, and it predicted the changes between one laboratory's films no better than assuming none. In–Zn and In–Ga–Zn oxides read 0.45 to 0.75, and no oxide of Hf or Zr could be checked. Other temperatures are nearly unchecked, and the cold values can be much lower still, as Si₃N₄'s was at 100 K.", "numerical_tests": "In tests on three to fourteen oxide cells each, other k-points, a higher cutoff or HSE06 moved the value at 300 K by under 2%. Twice the atoms moved Al₂O₃'s by 2%, and SiO₂'s by −1 ± 8%. VASP's force constants, with our own sum, agreed within 3% in two cells.", "cautions": ["Some of these results are doubtful; see the notes after them."], "at_300_k_w_per_m_k": 0.798, "its_standard_error_over_the_cells": 0.02, "by_cell_at_300_k_w_per_m_k": {"1": 0.81, "2": 0.853, "3": 0.785, "4": 0.743, "5": 0.761, "6": 0.836}, "thermal_diffusivity_at_300_k_mm2_per_s": 0.339, "by_temperature_w_per_m_k": {"100 K": 0.377, "150 K": 0.539, "200 K": 0.657, "250 K": 0.74, "300 K": 0.798, "400 K": 0.87, "500 K": 0.909, "600 K": 0.933}, "notes_on_the_results": {"cautions": ["In cell 5, some interpolated modes away from Γ are imaginary, and are left out."]}}, "minimum_thermal_conductivity": {"method": "Cahill and Pohl's formula, for comparison, with the speeds of sound from Voigt's averages of VASP's r²SCAN+rVV10 elastic constants. For those a learned potential proposed how the ions follow a strain.", "known_error": "For about 75 oxides and nitrides, the value at 300 K was a median 1.0 times the measured one, and 0.7 to 1.6 for eight in ten. Such cells' Young's moduli average about a fifth under the measured ones, so the speeds are probably a tenth low.", "longitudinal_and_transverse_speeds_km_per_s": [4.68, 2.42], "at_300_k_w_per_m_k": 0.84, "at_high_temperature_w_per_m_k": 0.93}, "thermodynamics": {"method": "Our harmonic sums over the same r²SCAN+rVV10 modes of our DFT code, at constant volume.", "known_error": "They weren't checked against measurements. They leave out anharmonicity, expansion, the glass transition and the configurational entropy.", "heat_capacity_j_per_g_k": {"100 K": 0.162, "150 K": 0.24, "200 K": 0.3, "250 K": 0.343, "300 K": 0.374, "400 K": 0.412, "500 K": 0.434, "600 K": 0.447}, "vibrational_entropy_at_300_k_j_per_k_and_mole_of_atoms": 21.5, "zero_point_energy_mev_per_atom": 63.6}, "vibrations": {"method": "Our sums over the same harmonic r²SCAN+rVV10 modes and Allen–Feldman diffusivities of our DFT code, with the cells pooled. A participation ratio is 1 where all atoms share a mode's energy equally.", "known_error": "They weren't checked against measurements. In four cells of various glasses, VASP's wavenumbers agreed within about 5 cm⁻¹ (root mean square). So small a cell describes the lowest band poorly, and overstates a localised mode's participation ratio.", "columns": ["per cent of the modes", "their mean diffusivity in mm²/s", "per cent of the conductivity at 300 K", "their mean participation ratio at Γ", "per cent of the infrared intensity at Γ, by the Born charges of every cell"], "by_wavenumber_per_cm": {"0 to 50": [2.9, 0.556, 6.0, 0.12, 0.3], "50 to 100": [9.0, 0.347, 11.6, 0.18, 1.3], "100 to 150": [8.6, 0.372, 11.8, 0.33, 2.7], "150 to 200": [9.2, 0.372, 12.2, 0.39, 4.6], "200 to 250": [9.1, 0.358, 11.1, 0.41, 6.6], "250 to 300": [8.6, 0.335, 9.5, 0.41, 11.0], "300 to 350": [7.6, 0.327, 7.7, 0.41, 11.8], "350 to 400": [7.9, 0.308, 7.1, 0.37, 13.1], "400 to 450": [7.2, 0.297, 5.8, 0.35, 12.7], "450 to 500": [7.1, 0.284, 5.0, 0.32, 10.4], "500 to 550": [5.9, 0.286, 3.9, 0.31, 7.5], "550 to 600": [4.6, 0.294, 2.8, 0.27, 5.7], "600 to 650": [3.2, 0.336, 2.0, 0.28, 3.8], "650 to 700": [2.9, 0.301, 1.5, 0.27, 2.5], "700 to 750": [2.6, 0.274, 1.1, 0.22, 2.3], "750 to 800": [2.1, 0.218, 0.6, 0.14, 1.9], "800 to 850": [1.2, 0.125, 0.2, 0.06, 1.0], "850 to 900": [0.4, 0.103, 0.0, 0.04, 0.6]}}, "dielectric_response": {"method": "Perturbation theory in r²SCAN+rVV10 by our DFT code, on a shifted 2×2×2 mesh, with the ions' part from the harmonic modes at Γ. One soft mode can dominate that part in a cell, so these are medians over every cell.", "known_error": "These weren't themselves checked against measurements. In 356 oxide cells both constants were a median 2% above those of a method in VASP, whose static constant erred by about 25% against measured oxides. That one was 1.6 to 1.8 times too high for five of nine films with much La or Zr, and only 0.4 to 0.6 of the four highest measured constants, those of Nb₂O₅, SrTa₂O₆, LaLuO₃ and a bismuth borate.", "electronic_dielectric_constant": 4.99, "static_dielectric_constant": 28.0, "mean_born_charges_e": {"Bi": 4.26, "O": -2.65, "Ti": 4.89, "Zr": 5.31}}, "run_times": ["r²SCAN+rVV10 relaxation, perturbation theory with a field and Allen–Feldman sums in our DFT code, 6 runs (100 to 102 atoms): 442 to 651 s each on 16 vCPUs (AMD EPYC)."]}